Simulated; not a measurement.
{"formula": "Ti2NbNi", "space_group": "P4/mmm", "property": "plasma frequency and Fermi velocity", "method": {"name": "r²SCAN", "program": "The DFT code and BoltzTraP2 26.3.1", "known_error": "In our tests on 28 metals, its plasma frequencies missed the measured ones by 13% in the median and were mostly too high, most of all in the magnets Fe and FeSn, at 1.7 and 2.6 times the measured."}, "notes": ["BoltzTraP2 interpolated the bands from 726 irreducible k-points. The sums over the Fermi surface are at 300 K, without spin–orbit coupling. The plasma frequency is Drude's, unscreened. All electrons are taken to have one mean free path λ, which isn't calculated. Correlations that make electrons heavier are left out."], "values": {"plasma_frequency_eV": 5.12, "rms_fermi_velocity_1e5_m_per_s": 3.74, "resistivity_times_mean_free_path_1e-16_ohm_m2": 7.52, "lowest_plasma_frequency_eV": 3.49, "highest_plasma_frequency_eV": 5.76, "resistivity_times_mean_free_path_along_best_axis_1e-16_ohm_m2": 6.08, "resistivity_times_mean_free_path_along_worst_axis_1e-16_ohm_m2": 14.3}, "structure": {"cell": {"a": 3.097, "c": 6.394}, "sites": [["Ti", "2g", 0, 0, 0.2693], ["Nb", "1c", 0.5, 0.5, 0], ["Ni", "1d", 0.5, 0.5, 0.5]], "relaxed_in": "r²SCAN", "starting_structure": "a calculated one from the Alexandria database"}, "ground_state": {"method": "r²SCAN", "program": "dft", "energy_above_hull_meV_per_atom": 58, "magnetic_order": "none"}, "notes_on_the_results": {"notes": ["The plasma frequency is 5.76 eV in the ab plane and 3.49 along c, with a root mean square of 5.12. On their own k-mesh, these sums have 1.10 states per eV and atom at the Fermi level.", "The resistivity times λ is 6.08 × 10⁻¹⁶ Ω m² in the ab plane and 14.3 along c, with a harmonic mean of 7.52."]}, "run_times": {"this_property": ["r²SCAN single point with band energies, 5 runs (4 atoms, 726 k-points): from 9 s (bands at 126 k-points) to 13 s (bands at 320 k-points) on 4 vCPUs (AMD EPYC), summing to 54 s.", "BoltzTraP2, band interpolation and Boltzmann transport, 3 runs (4 atoms, 5 bands): from 3 s (126 irreducible k-points) to 7 s (726 irreducible k-points) on 4 vCPUs (AMD EPYC), summing to 14 s.", "Together these used 4.5 vCPU-minutes."]}}